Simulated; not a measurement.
{"formula": "Gd2Mo4O15", "space_group": "P-1", "property": "refractive index and optical absorption", "method": {"name": "r²SCAN by independent particles, moved to HSE06's gap, without excitons, local fields, phonons or spin–orbit coupling", "program": "dft", "known_error": "We have no test on magnets, and in our tests on 54 other crystals with direct gaps over 1.2 eV, it missed the refractive index measured below the gap by 3% on average."}, "notes": ["In a magnet one shift for all transitions is crude, and those within an ion's own shell, which colour many such crystals, are missing. r²SCAN misplaces the f levels of Gd, so the transitions from or to them are unreliable.", "The onsets share the error of HSE06's gap. In our tests on 25 oxides of early transition metals to which it gave 2 to 4 eV, HSE06 missed the measured gap, mostly an edge of absorption, by 0.4 eV on average, and was usually too wide.", "Coordinates of k are in the reciprocal axes of the conventional cell.", "The remaining notes are on the crystal's structure and ground state.", "The gap in r²SCAN is typically 20 to 30% too narrow, by our tests.", "r²SCAN can choose the wrong magnetic order, or give one to a crystal that really has none."], "caution": "The crystal's structure or ground state is in some doubt; see the notes after the results.", "structure": {"cell": {"a": 9.343, "b": 10.925, "c": 11.472, "alpha": 104.43, "beta": 109.25, "gamma": 108.98}, "sites": [["Gd", "2i", 0.2142, 0.5561, 0.5895], ["Gd", "2i", 0.2355, 0.724, 0.1754], ["Gd", "2i", 0.3358, 0.1598, 0.7981], ["Mo", "2i", 0.0664, 0.3687, 0.2023], ["Mo", "2i", 0.0859, 0.8116, 0.4473], ["Mo", "2i", 0.0885, 0.032, 0.1818], ["Mo", "2i", 0.2666, 0.4823, 0.9188], ["Mo", "2i", 0.4153, 0.2772, 0.5187], ["Mo", "2i", 0.4768, 0.0654, 0.1338], ["O", "1a", 0, 0, 0], ["O", "2i", 0.03, 0.4348, 0.3419], ["O", "2i", 0.034, 0.6595, 0.4881], ["O", "2i", 0.0529, 0.4204, 0.8864], ["O", "2i", 0.0955, 0.0048, 0.8014], ["O", "2i", 0.1034, 0.1993, 0.666], ["O", "2i", 0.1085, 0.8784, 0.1671], ["O", "2i", 0.1199, 0.7133, 0.9491], ["O", "2i", 0.1486, 0.2453, 0.225], ["O", "2i", 0.189, 0.9656, 0.5939], ["O", "2i", 0.2196, 0.5101, 0.1984], ["O", "2i", 0.2273, 0.8081, 0.3775], ["O", "2i", 0.2453, 0.1179, 0.3807], ["O", "2i", 0.2896, 0.517, 0.7825], ["O", "2i", 0.3258, 0.1101, 0.1651], ["O", "2i", 0.3345, 0.3546, 0.9448], ["O", "2i", 0.3322, 0.7861, 0.7523], ["O", "2i", 0.3409, 0.4036, 0.5474], ["O", "2i", 0.3835, 0.6448, 0.0654], ["O", "2i", 0.4161, 0.0599, 0.9603], ["O", "2i", 0.4159, 0.6648, 0.5213], ["O", "2i", 0.4537, 0.9269, 0.1983], ["O", "2i", 0.4739, 0.2354, 0.6619]], "relaxed_in": "r²SCAN", "starting_structure": "a measured one from the Crystallography Open Database"}, "values": {"refractive_index_at_long_wavelengths": 2.06, "electronic_permittivity": 4.24, "refractive_index_at_589_nm": 2.12, "refractive_index_at_589_nm_by_polarisation": {"at 59° from b": 2.09, "at 25° from c": 2.13, "at 26° from a": 2.15}, "birefringence_at_long_wavelengths": 0.057, "birefringence_at_589_nm": 0.064, "abbe_number": 23, "onset_of_direct_absorption_at_1_per_μm_eV": 3.89, "onset_above_band_gap_eV": 0.07, "onset_of_direct_absorption_at_10_per_μm_eV": 4.79, "direct_absorption_at_589_nm_per_μm": 0, "efficiency_of_an_ideal_solar_cell_0.5_μm_thick_by_direct_absorption_percent": 0.1}, "ground_state": {"method": "r²SCAN", "program": "dft", "energy_above_hull_meV_per_atom": 0, "magnetic_order": "antiferromagnetic", "kind_of_order_is_decided_in_this_method": false}, "notes_on_the_results": {"notes": ["Every transition is moved up by 1.01 eV, which makes the least direct gap 3.84 eV, as in HSE06. The band gap in HSE06 is 3.81 eV, and without phonons nothing is absorbed between the two.", "The transition across r²SCAN's least direct gap, at the zone-boundary point k = (0.5, 0, −0.5), is weak: its Kane energy 2|p|²/m is 0.02 eV, as a mean over polarisations. The first transition at that point whose mean Kane energy is 1 eV or more lies 1.37 eV higher.", "Some polarisation reaches 1 per μm at 3.84 eV, and at 4.21 eV all of them do, a spread of 0.37 eV. The first polarisation lies at 28° from b and the last at 47° from a, 78° apart.", "Up to 11 eV, the mean ε₂, smoothed, has peaks of 6.9 at 6.1 eV and 4.5 at 8.5 eV.", "The remaining notes are on the crystal's structure and ground state.", "The magnetic order is undecided, since the lowest states are too close to rank with confidence."]}, "run_times": {"this_property": ["HSE06 single point with band energies (63 atoms, 4 k-points, bands at 3 k-points, spin-polarised): 28 min on 32 vCPUs (AMD EPYC).", "r²SCAN single point with independent-particle optics (63 atoms, 48 k-points, 330 empty bands, spin-polarised): 64 min on 32 vCPUs (AMD EPYC).", "r²SCAN single point with independent-particle optics (63 atoms, 48 k-points, 1 k-point for the optics, 233 empty bands, spin-polarised): 19 min on 16 vCPUs (AMD EPYC).", "Together these used 54 vCPU-hours."]}}